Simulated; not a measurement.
{"formula": "ZrCoPdIn", "space_group": "F-43m", "property": "altermagnetism and spin splitting", "method": {"name": "r²SCAN", "program": "dft", "known_error": "Its classing of a given order agreed with a second analysis for all 137 antiferromagnets in our tests, so it is as sure as the calculated order and structure."}, "notes": ["The remaining notes are on the crystal's structure and ground state.", "r²SCAN puts the magnetic metals Cr, Fe and Co too low in energy beside many of their compounds, so one that has been made can seem unstable, most of all where that element is among its competing phases.", "r²SCAN can give a metal moments that are too large, or that the real one lacks, and can choose the wrong order."], "caution": "The crystal's structure or ground state is in some doubt; see the notes after the results.", "values": {"is_altermagnet": false, "largest_spin_moment_within_a_sphere_μB": 1.76}, "structure": {"cell": {"a": 6.471}, "sites": [["Zr", "4a", 0, 0, 0], ["Co", "4c", 0.25, 0.25, 0.25], ["Pd", "4d", 0.75, 0.75, 0.75], ["In", "4b", 0.5, 0.5, 0.5]], "relaxed_in": "r²SCAN", "starting_structure": "a calculated one from the Open Quantum Materials Database"}, "ground_state": {"method": "r²SCAN", "program": "dft", "energy_above_hull_meV_per_atom": 5, "magnetic_order": "antiferromagnetic"}, "notes_on_the_results": {"notes": ["In the calculated order, spins are opposed in 2/3 of the Co–Co pairs at 4.58 Å and in none at 6.47 Å. The real crystal's pattern can be another.", "It isn't an altermagnet, since a translation takes one spin's atoms to the other's, which makes the two spins' bands the same at every k-point. None of the orders that were searched is one.", "The remaining notes are on the crystal's structure and ground state.", "In its magnetic order, a distortion strains the crystal by up to 0.2%, which is averaged out in the structure that is given."]}}